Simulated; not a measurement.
{"title": "First ligand exchange, on aminated monoclinic HfO₂(001), with 3.8 bridging NH₂ and 3.8 bridging OH per nm²: MoO₂Cl₂ binds at N–H and loses Cl as HCl", "sort": "first ligand exchange", "process": "Steps of this sort occur in a precursor's half-cycle of atomic layer deposition. These molecules and this surface are one of many combinations that were calculated for comparison, and need not be a working process.", "equation": "N–H* + MoO₂Cl₂ → N–MoO₂Cl* + HCl", "notation": "A star marks what is bound to the surface.", "surface": "aminated monoclinic HfO₂(001), with 3.8 bridging NH₂ and 3.8 bridging OH per nm²", "molecules": ["MoO₂Cl₂, dichlorodioxomolybdenum", "HCl, hydrogen chloride"], "series": [{"series": "on several surfaces: MoO₂Cl₂ binds at X–H and loses Cl as HCl", "what_changes": "the surface", "here": "aminated monoclinic HfO₂(001), with 3.8 bridging NH₂ and 3.8 bridging OH per nm²"}], "method": {"slab": "The slab was cut from the bulk crystal, with 4 trilayers, of which the lowest is held. NH₃ was split on it, at places that were sought with the learned potential PET-MAD and ranked in r²SCAN+rVV10. Its back has the same ending, which is held too. The cell has r²SCAN+rVV10's own lattice constants. For this record DFT relaxed all but the 40 held atoms of the slab's 128 (Hf₃₂N₈H₂₄O₆₄), in a periodic cell of 10.18 by 10.37 Å at 90° (1.06 nm²) that is 27.5 Å high.", "dft": "Plane-wave PAW DFT in our DFT code, with a cutoff of 540 eV (around which the plane waves fade out), the Γ point alone, Gaussian smearing of 0.01 eV and a dipole correction. Each gas is one molecule in a box, at the same cutoff. Structures were converged on r²SCAN+rVV10's own forces, to 0.03 eV/Å unless a doubt says otherwise, by our optimiser, in which a learned potential only chooses the next point. Each energy is then a single point with a search for lower electronic states, magnetic ones included. The values in HSE06-D3(BJ), rev-vdW-DF2, RPBE and ωB97M-V are such single points on r²SCAN+rVV10's structures, and not those methods' own minima or saddles. RPBE has no dispersion term, so can put a state that dispersion binds, as it does a large adsorbed molecule, far too high.", "search": "Paths were searched with the potential PET-MAD (PET-MAD-S 1.6, learned from r²SCAN without spin), with D3(BJ) added. From 2 choices of reacting atoms it relaxed 224 poses with the bonds half made, tried to climb from 35 of them to saddles, and drove the bonds from 52 other starts, and found 3 paths, repeats included. A second learned potential made 176 further searches for saddles and relaxed 200 poses of the adsorbed gas. 4 of the lowest paths were then tried in DFT. The record gives one that runs downhill from the gas if there is one, and otherwise the lowest, preferring those without side reactions. Each saddle has a negative curvature in DFT, and was followed down on both sides. A lower path, or another reaction altogether, may exist. Any barrier between the gas and the path's start wasn't searched for in DFT.", "zero_point_terms": "They are harmonic, from the vibrations of 10 atoms at and around the reacting bonds, with all the others held. Each is for r²SCAN+rVV10's own states, and needn't suit a method whose value is between others.", "warnings": "The optimiser's points go through the program's interface for dynamics, which can warn of a trajectory's energy whenever the search jumps to an unrelated structure. A real change of electronic state at a given structure shows against its single point, and is then listed as a doubt."}, "known_errors": ["This sort of step missed our check against measurements. Against 4 measured apparent activation energies, of silanes with silica's OH and of water with Al–CH₃, with zero-point terms added, r²SCAN+rVV10 was off by 0.27 eV on average (31% of their mean size), and too low in 2. On the same structures the error was 0.26 eV (30%) in HSE06-D3(BJ), 0.28 eV (33%) in rev-vdW-DF2, 0.48 eV (56%) in RPBE. Of 5 differences over 0.3 eV between those cases, r²SCAN+rVV10 had the right sign in 3, and was off by 0.45 eV (55%) on average. One reference was measured in supercritical CO₂, and one is our slope through two measured rates. No barrier of a metal precursor, or on a nitride, was checked. As a rough test of energies, one molecule's ligand exchanges in r²SCAN+rVV10 released this share of a whole cycle's measured heat, which includes the film's condensation: 72% for Al₂O₃.", "In 97 random steps of this kind, searched with one potential, a second search with twice the tries found a path more than 0.1 eV lower, or one with no barrier, in 16, where barriers averaged 0.9 eV. Three slower ones hadn't ended, and neither search can find a mechanism that wasn't among its routes.", "On our structures, mostly of non-metals, VASP's single points repeated 133 of r²SCAN+rVV10's barriers to 0.008 eV on average (1% of their mean size), and 159 reaction energies to 0.012 eV (1%). A finer k-mesh moved such values by under 0.01 eV on average (under 1%), and by 0.17 eV at most.", "Energies are electronic ones, extrapolated to no smearing, with no zero-point, thermal or entropy terms and no spin–orbit coupling. They hold for this slab and coverage, and the slab's size wasn't varied for this case."], "doubts": ["Some of these results are doubtful; see the notes after them."], "reacting_bonds": {"site_and_mechanism": "at an NH₂ bonded to two Hf, with that group's own hydrogen", "bonds_to_form": ["H126–Cl133", "Mo129–N117"], "bonds_to_break": ["N117–H126"], "bonds_free_to_break_or_stay": ["Mo129–Cl133"]}, "outcome": "Two saddles were found on the path. The path's largest rise is from the path's start to the products apart.", "values": [{"quantity": "barrier"}, {"quantity": "saddle's energy from the gas"}, {"quantity": "reverse barrier, out of an earlier well"}, {"quantity": "largest rise"}, {"quantity": "adsorption energy", "definition": "The energy of the path's start less that of the reactants apart. It's negative where the gas binds, before it reacts. Only places near the reacting sites were searched.", "eV": {"r²SCAN+rVV10": -1.92, "HSE06-D3(BJ)": -2.14, "rev-vdW-DF2": -1.52, "RPBE": -0.05, "ωB97M-V": -2.0}, "agreement": "The slab's 4 methods with dispersion agree on the sign, and span 0.62 eV, or 32% of r²SCAN+rVV10's value. RPBE, without dispersion, has the same sign as r²SCAN+rVV10.", "zero_point_term_to_add_eV": {"r²SCAN+rVV10": 0.03}}, {"quantity": "reaction energy", "definition": "The energy of the products apart less that of the reactants apart. It's negative where the step releases energy. The surface after was relaxed from this path's end, and may not be in its lowest form.", "eV": {"r²SCAN+rVV10": 0.18, "HSE06-D3(BJ)": -0.05, "rev-vdW-DF2": 0.3, "RPBE": 1.0, "ωB97M-V": 0.14}, "agreement": "The slab's 4 methods with dispersion disagree on the sign, and span 0.35 eV, or 194% of r²SCAN+rVV10's value. RPBE, without dispersion, has the same sign as r²SCAN+rVV10.", "zero_point_term_to_add_eV": {"r²SCAN+rVV10": -0.15}}, {"quantity": "reaction energy to the lowest product found", "definition": "The same equation's energy, to the lowest product of a separate search over sites and conformers, which a learned potential proposed and DFT relaxed. No path to that product was calculated. This case's series take this value. Its route or site, before it relaxed: with the Mo set on one N and one O of the face's, in a search over the places beside its anchor. In it N117 is bonded to H126, Mo129, Hf101 and Hf98; Mo129 is bonded to O130, O131, N117, O115 and Cl132.", "eV": {"r²SCAN+rVV10": -0.68, "HSE06-D3(BJ)": -0.79, "rev-vdW-DF2": -0.41, "RPBE": 0.54, "ωB97M-V": -0.73}, "agreement": "The slab's 4 methods with dispersion agree on the sign, and span 0.38 eV, or 56% of r²SCAN+rVV10's value. RPBE, without dispersion, has the opposite sign to r²SCAN+rVV10."}, {"quantity": "reaction energy before anything leaves", "definition": "The energy of the path's end less that of the reactants apart.", "eV": {"r²SCAN+rVV10": -0.44, "HSE06-D3(BJ)": -0.69, "rev-vdW-DF2": -0.22, "RPBE": 1.05, "ωB97M-V": -0.47}, "agreement": "The slab's 4 methods with dispersion agree on the sign, and span 0.47 eV, or 107% of r²SCAN+rVV10's value. RPBE, without dispersion, has the opposite sign to r²SCAN+rVV10.", "zero_point_term_to_add_eV": {"r²SCAN+rVV10": -0.11}}, {"quantity": "desorption energy of what leaves", "definition": "The energy of the products apart less that of the path's end. It includes the surface's relaxation afterwards, and no barrier to it was searched for.", "eV": {"r²SCAN+rVV10": 0.63, "HSE06-D3(BJ)": 0.64, "rev-vdW-DF2": 0.52, "RPBE": -0.06, "ωB97M-V": 0.62}, "agreement": "The slab's 4 methods with dispersion agree on the sign, and span 0.12 eV, or 19% of r²SCAN+rVV10's value. RPBE, without dispersion, has the opposite sign to r²SCAN+rVV10.", "zero_point_term_to_add_eV": {"r²SCAN+rVV10": -0.05}}], "notes": ["Where two minima follow each other on the path, the saddle between them wasn't located. They can differ in conformation or in bonding.", "HSE06-D3(BJ)'s values are less sure, since the program warned of the path's start (dispersion reference change)."], "states": {"about": "All of these are r²SCAN+rVV10's, unless a key names another method. An atom's number is its place in the cell, and a bonded neighbour is any atom within about 1.3 times the sum of the covalent radii, which at a saddle can be a mere contact. Energies count from the surface before the step, with any arriving gas far away. An imaginary wavenumber is from DFT's curvature along a direction that the optimiser's model gave, so its size is a lower limit. Stiff vibrations are the harmonic ones above 1300 cm⁻¹, of the atoms around the reacting bonds alone. A slab's gap and edges are those of the whole thin slab at its k-points, surface states and underside included, so they aren't the material's own. Where a molecule has no bound empty level, its LUMO is a state of its box. The dipole is the whole cell's, and is positive where its positive end is on top.", "in_order": [{"state": "the surface before the step", "is": "a minimum", "lengths_Å": {"N117–H126": 1.01}, "stiff_vibrations_per_cm": [1563, 3503, 3581], "bonded_neighbours_Å": {"N117": "H121 1.01, H126 1.01, Hf101 2.20, Hf98 2.30", "H126": "N117 1.01"}, "bader_charges_e": {"N117": -1.33, "H126": 0.36}, "gap_eV": {"r²SCAN+rVV10": 4.27, "HSE06-D3(BJ)": 5.37}, "band_edges_from_the_vacuum_eV": {"r²SCAN+rVV10": {"highest_filled": -6.02, "lowest_empty": -1.75}, "HSE06-D3(BJ)": {"highest_filled": -6.7, "lowest_empty": -1.33}}, "dipole_e_Å": -0.01}, {"state": "the arriving gas", "is": "a molecule of MoO₂Cl₂", "lengths_Å": {"Mo129–Cl133": 2.25}, "bonded_neighbours_Å": {"Mo129": "O130 1.68, O131 1.68, Cl133 2.25, Cl132 2.25", "Cl133": "Mo129 2.25"}, "bader_charges_e": {"Mo129": 2.46, "Cl133": -0.48}, "homo_lumo_gap_eV": {"r²SCAN+rVV10": 4.18, "HSE06-D3(BJ)": 5.28}}, {"state": "the path's start", "is": "a minimum", "energy_eV": -1.92, "lengths_Å": {"H126–Cl133": 3.74, "Mo129–N117": 2.67, "N117–H126": 1.02, "Mo129–Cl133": 2.63}, "stiff_vibrations_per_cm": [1545, 3419, 3524], "bonded_neighbours_Å": {"N117": "H126 1.02, H121 1.02, Hf101 2.31, Hf98 2.33", "H126": "N117 1.02", "Mo129": "O131 1.68, O130 1.71, O115 1.98, Cl132 2.29, Cl133 2.63", "Cl133": "Mo129 2.63, Hf104 2.71"}, "bader_charges_e": {"N117": -1.41, "H126": 0.39, "Mo129": 2.58, "Cl133": -0.68, "sum over the atoms from the gas": -0.25}, "gap_eV": {"r²SCAN+rVV10": 2.87, "HSE06-D3(BJ)": 3.93}, "dipole_e_Å": -0.71, "other_bonds_since_the_reactants": "Hf104–Cl133 and O115–Mo129 formed"}, {"state": "intermediate 1", "is": "a minimum", "energy_eV": -1.29, "lengths_Å": {"H126–Cl133": 3.81, "Mo129–N117": 2.2, "N117–H126": 1.02, "Mo129–Cl133": 3.49}, "other_bonds_since_the_reactants": "Hf103–O130, Hf104–Cl133 and O115–Mo129 formed, and Hf101–N117 parted"}, {"state": "saddle 1", "is": "a saddle", "energy_eV": -0.64, "lengths_Å": {"H126–Cl133": 3.14, "Mo129–N117": 2.17, "N117–H126": 1.02, "Mo129–Cl133": 4.36}, "angles_deg": {"N117–H126–Cl133": 81, "Mo129–Cl133–H126": 38, "H126–N117–Mo129": 110, "Cl133–Mo129–N117": 43}, "imaginary_wavenumber_per_cm": 35, "stiff_vibrations_per_cm": [1561, 3136, 3489], "bonded_neighbours_Å": {"N117": "H126 1.02, H121 1.04, Mo129 2.17, Hf98 2.33", "H126": "N117 1.02", "Mo129": "O131 1.68, O130 1.75, O115 2.01, N117 2.17, Cl132 2.27", "Cl133": "none"}, "bader_charges_e": {"N117": -1.33, "H126": 0.4, "Mo129": 2.57, "Cl133": -0.74}, "gap_eV": {"r²SCAN+rVV10": 1.84, "HSE06-D3(BJ)": 2.74}, "dipole_e_Å": -1.0, "other_bonds_since_the_reactants": "Hf103–O130 and O115–Mo129 formed, and Hf101–N117 parted"}, {"state": "intermediate 2", "is": "a minimum", "energy_eV": -1.59, "lengths_Å": {"H126–Cl133": 2.82, "Mo129–N117": 2.19, "N117–H126": 1.02, "Mo129–Cl133": 5.32}, "stiff_vibrations_per_cm": [1556, 3408, 3499], "bonded_neighbours_Å": {"N117": "H126 1.02, H121 1.02, Mo129 2.19, Hf98 2.38", "H126": "N117 1.02", "Mo129": "O131 1.68, O130 1.74, O115 1.99, N117 2.19, Cl132 2.29", "Cl133": "Hf101 2.54"}, "bader_charges_e": {"N117": -1.31, "H126": 0.42, "Mo129": 2.57, "Cl133": -0.72}, "gap_eV": {"r²SCAN+rVV10": 2.24, "HSE06-D3(BJ)": 3.25}, "dipole_e_Å": -0.66, "other_bonds_since_the_reactants": "Hf101–Cl133, Hf103–O130 and O115–Mo129 formed, and Hf101–N117 parted"}, {"state": "saddle 2", "is": "a saddle", "energy_eV": -0.29, "lengths_Å": {"H126–Cl133": 1.33, "Mo129–N117": 1.99, "N117–H126": 1.93, "Mo129–Cl133": 4.28}, "angles_deg": {"N117–H126–Cl133": 147, "Mo129–Cl133–H126": 9, "H126–N117–Mo129": 99, "Cl133–Mo129–N117": 43}, "imaginary_wavenumber_per_cm": 179, "stiff_vibrations_per_cm": [2302, 3347], "bonded_neighbours_Å": {"N117": "H121 1.03, Mo129 1.99, Hf101 2.34, Hf98 2.45", "H126": "Cl133 1.33", "Mo129": "O131 1.69, O130 1.72, O115 2.25, N117 1.99, Cl132 2.29", "Cl133": "H126 1.33, Hf101 3.00"}, "bader_charges_e": {"N117": -1.41, "H126": 0.37, "Mo129": 2.54, "Cl133": -0.4}, "gap_eV": {"r²SCAN+rVV10": 2.91, "HSE06-D3(BJ)": 3.93}, "dipole_e_Å": -0.72, "other_bonds_since_the_reactants": "Hf101–Cl133 and O115–Mo129 formed"}, {"state": "the path's end", "is": "a minimum", "energy_eV": -0.44, "lengths_Å": {"H126–Cl133": 1.32, "Mo129–N117": 1.96, "N117–H126": 2.87, "Mo129–Cl133": 4.38}, "stiff_vibrations_per_cm": [2392, 3326], "bonded_neighbours_Å": {"N117": "H121 1.03, Mo129 1.96, Hf101 2.27, Hf98 2.36", "H126": "Cl133 1.32", "Mo129": "O131 1.70, O130 1.71, O115 2.23, N117 1.96, Cl132 2.34", "Cl133": "H126 1.32, Hf101 3.00"}, "bader_charges_e": {"N117": -1.41, "H126": 0.38, "Mo129": 2.55, "Cl133": -0.4}, "gap_eV": {"r²SCAN+rVV10": 2.93, "HSE06-D3(BJ)": 3.97}, "dipole_e_Å": -0.68, "other_bonds_since_the_reactants": "Hf101–Cl133 and O115–Mo129 formed"}, {"state": "the surface after the step", "is": "a minimum", "lengths_Å": {"Mo129–N117": 1.96}, "stiff_vibrations_per_cm": [3351], "bonded_neighbours_Å": {"N117": "H121 1.03, Mo129 1.96, Hf101 2.27, Hf98 2.36", "Mo129": "O131 1.69, O130 1.72, O115 2.36, N117 1.96, Cl132 2.27"}, "bader_charges_e": {"N117": -1.41, "Mo129": 2.53}, "gap_eV": {"r²SCAN+rVV10": 3.15, "HSE06-D3(BJ)": 4.16}, "band_edges_from_the_vacuum_eV": {"r²SCAN+rVV10": {"highest_filled": -7.19, "lowest_empty": -4.04}, "HSE06-D3(BJ)": {"highest_filled": -7.88, "lowest_empty": -3.72}}, "dipole_e_Å": -0.72, "other_bonds_since_the_reactants": "O115–Mo129 formed"}, {"state": "the leaving gas", "is": "a molecule of HCl", "lengths_Å": {"H126–Cl133": 1.28}, "stiff_vibrations_per_cm": [2969], "bonded_neighbours_Å": {"H126": "Cl133 1.28", "Cl133": "H126 1.28"}, "bader_charges_e": {"H126": 0.29, "Cl133": -0.29}, "homo_lumo_gap_eV": {"r²SCAN+rVV10": 7.77, "HSE06-D3(BJ)": 8.29}}]}, "structures": {"about": "Positions in Å of the reacting groups and the atoms that hold them, with the vacuum along +z. The slab is periodic in its plane, so two bonded atoms may be printed a cell apart. The minima and saddles are r²SCAN+rVV10's.", "the path's start": "Hf98 6.69 8.00 15.93; Hf101 8.85 10.58 16.20; Hf103 3.73 5.39 16.22; Hf104 8.90 5.40 16.32; O115 7.27 6.39 17.18; N117 8.03 8.93 17.59; H121 8.90 8.49 17.89; H126 7.69 9.51 18.36; Mo129 7.08 6.92 19.08; O130 5.56 7.62 18.74; O131 6.74 5.44 19.81; Cl132 7.83 8.26 20.79; Cl133 9.62 6.33 18.77", "saddle 1": "Hf98 6.70 7.97 15.88; Hf101 8.97 10.62 16.18; Hf103 3.77 5.45 16.37; Hf104 8.85 5.32 16.24; O115 7.35 6.37 17.20; N117 7.48 8.60 17.99; H121 8.45 8.42 18.32; H126 7.23 9.46 18.45; Mo129 6.43 6.94 18.90; O130 4.92 6.32 18.27; O131 7.20 5.79 19.86; Cl132 5.70 8.50 20.38; Cl133 10.14 9.14 19.57", "saddle 2": "Hf98 6.72 7.96 15.90; Hf101 8.83 10.62 16.29; Hf103 3.75 5.40 16.24; Hf104 8.87 5.38 16.23; O115 7.47 6.48 17.16; N117 8.12 8.87 17.68; H121 8.99 8.34 17.53; H126 8.83 10.20 18.90; Mo129 7.17 7.73 19.00; O130 5.53 7.36 18.61; O131 8.00 6.48 19.78; Cl132 6.94 9.33 20.62; Cl133 9.70 11.18 19.11", "the path's end": "Hf98 6.73 7.97 15.88; Hf101 8.83 10.62 16.30; Hf103 3.75 5.39 16.24; Hf104 8.86 5.38 16.24; O115 7.42 6.46 17.17; N117 8.15 8.84 17.54; H121 9.02 8.32 17.35; H126 8.82 10.75 19.58; Mo129 7.36 7.76 18.98; O130 5.68 7.45 18.88; O131 8.27 6.53 19.71; Cl132 7.43 9.50 20.55; Cl133 9.85 11.37 19.02"}, "notes_on_the_results": {"doubts": ["Intermediate 1 lies 0.63 eV above the path's start. No path up to it was converged, so a higher saddle may lie there.", "The program warned of the lowest product in HSE06-D3(BJ) (dispersion reference change).", "Another proposed path, which might be lower, came to nothing in DFT. It reacted in another way first.", "This path's product lies 0.9 eV above the lowest that was found in r²SCAN+rVV10, so the rise to it is this path's alone, and the step's may be far lower."]}, "run_times": ["search for the step's paths with the learned potential PET-MAD and D3(BJ) (133 atoms): 13,452 s on 16 vCPUs (AMD EPYC).", "first guesses at the step's saddles with the learned potential PET-MAD and D3(BJ) (133 atoms): 257 s on 16 vCPUs (Intel Xeon).", "searches for saddles and their ends with a learned potential, and not DFT, 3 runs (133 atoms): 33 to 296 s each on one shared H100.", "turning groups about their bonds, with no energies: 3 s on 4 vCPUs (AMD EPYC).", "relaxations with a learned potential, and not DFT, 2 runs (131 to 133 atoms): 34 to 46 s each on one shared H100.", "checks of the proposed structures with the learned potential PET-MAD and D3(BJ), 2 runs (133 atoms): 26 to 1,277 s each on 8 vCPUs (AMD EPYC, Intel Xeon).", "r²SCAN+rVV10 relaxation in our DFT code, with the learned potential PET-MAD choosing the steps, 9 runs (128 to 133 atoms): 43 to 101 s each on 16 vCPUs (AMD EPYC, Intel Xeon).", "r²SCAN+rVV10 single point in our DFT code, with a search for lower electronic states, 15 runs (128 to 133 atoms): 85 to 281 s each on 16 vCPUs (AMD EPYC, Intel Xeon).", "r²SCAN+rVV10 relaxation of a molecule in our DFT code, with the learned potential PET-MAD choosing the steps, 2 runs (2 to 5 atoms): 16 to 17 s each on 8 vCPUs (AMD EPYC).", "r²SCAN+rVV10 single point of a molecule in our DFT code, with a search for lower electronic states, 2 runs (2 to 5 atoms): 19 to 25 s each on 8 vCPUs (AMD EPYC).", "r²SCAN+rVV10 search for saddles and their ends in our DFT code, with the learned potential PET-MAD choosing the steps (133 atoms): 7,279 s on 16 vCPUs (AMD EPYC).", "search for the lowest product with the learned potential PET-MAD and D3(BJ) (133 atoms): 367 s on 16 vCPUs (Intel Xeon).", "relaxations with the learned potential PET-MAD and D3(BJ) (131 atoms): 69 s on 16 vCPUs (Intel Xeon).", "rev-vdW-DF2 single point in our DFT code, with a search for lower electronic states, 3 runs (128 to 133 atoms): 68 to 71 s each on 16 vCPUs (AMD EPYC, Intel Xeon).", "RPBE single point in our DFT code, with a search for lower electronic states, 3 runs (128 to 133 atoms): 48 to 55 s each on 16 vCPUs (AMD EPYC, Intel Xeon).", "HSE06-D3(BJ) single point in our DFT code, with a search for lower electronic states (131 atoms): 26 s on one H100.", "ωB97M-V single point in our DFT code, with a search for lower electronic states (131 atoms): 51 s on one H100.", "rev-vdW-DF2 single point of a molecule in our DFT code, with a search for lower electronic states, 2 runs (2 to 5 atoms): 11 to 18 s each on 8 vCPUs (AMD EPYC).", "RPBE single point of a molecule in our DFT code, with a search for lower electronic states, 2 runs (2 to 5 atoms): 6 to 9 s each on 8 vCPUs (AMD EPYC).", "HSE06-D3(BJ) single point of a molecule in our DFT code, with a search for lower electronic states, 2 runs (2 to 5 atoms): 10 to 19 s each on 8 vCPUs (AMD EPYC).", "ωB97M-V single point of a molecule in our DFT code, with a search for lower electronic states, 2 runs (2 to 5 atoms): 33 to 39 s each on 8 vCPUs (AMD EPYC).", "HSE06-D3(BJ) single point in our DFT code, with a search for lower electronic states, 2 runs (128 to 133 atoms): 22 to 26 s each on one H200.", "ωB97M-V single point in our DFT code, with a search for lower electronic states, 2 runs (128 to 133 atoms): 43 to 44 s each on one H200.", "rev-vdW-DF2 single points on 5 structures in our DFT code, with a search for lower electronic states (133 atoms): 294 s on 16 vCPUs (AMD EPYC).", "RPBE single points on 5 structures in our DFT code, with a search for lower electronic states (133 atoms): 475 s on 16 vCPUs (Intel Xeon).", "HSE06-D3(BJ) single points on 5 structures in our DFT code, with a search for lower electronic states (133 atoms): 87 s on one H200.", "ωB97M-V single points on 5 structures in our DFT code, with a search for lower electronic states (133 atoms): 215 s on one H200.", "r²SCAN+rVV10 force constants by finite differences in our DFT code, 7 runs (128 to 133 atoms): 399 to 667 s each on 16 vCPUs (AMD EPYC).", "r²SCAN+rVV10 force constants by finite differences in our DFT code, 2 runs (2 to 5 atoms): 29 to 70 s each on 8 vCPUs (AMD EPYC)."]}